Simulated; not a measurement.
{"film": "amorphous In–Ga–Zn oxide (In:Ga:Zn = 1:1:2)", "defect": "one added H", "method": "Plane-wave PAW DFT in VASP 6.6.1, with the potentials In_d, Ga_d_GW, Zn, O and H, at 450 eV, in a periodic amorphous cell of about 72 metal atoms, made self-consistent at the one k-point (¼, ¼, ¼). Each run begins with a rough one in PBEsol, which in a charged cell gives a BRMIX warning, as it starts from neutral atoms. Every run is a single point at a structure that r²SCAN relaxed in our DFT code, in a cell that a learned potential had quenched. A defect's structure is a minimum from a search about one site. It needn't be the lowest there, nor its charge the stable one. The cell has one defect for about 100 O, and a uniform background cancels any charge. Its O are matched to the perfect film's by the least movement, which also names any vacant site, and a distance from the defect is from the nearest of that site and its H. r²SCAN and LAK are meta-GGAs, and HSE06 is a screened hybrid. A quadrupole coupling, as NMR sees it, is C_Q = eQV_zz/h, where V_zz is the largest principal value in size of the electric field gradient at the nucleus, with the atoms at rest and no spin. η is that tensor's asymmetry, from 0 to 1, and near 1 the sign of C_Q means little. Q is 2.85783 for ²H, −25.58 for ¹⁷O, 772 for ¹¹⁵In, 107 for ⁷¹Ga and 122 for ⁶⁷Zn, in mb (Pyykkö, Mol. Phys. 116, 1328, 2018), the last good to 8%. The cores are frozen, so their polarisation is left out. The atoms described are any H, any hydroxyl's O, the nearest metal to any H on metal and, where electrons are trapped, the nearby metal or pair of metals whose spheres gain most s electrons in r²SCAN. Beside an H, those must also match the metals that hold the electrons in our DFT code. If that leaves no O or no metal, the most changed one is added, which is that within 4 Å whose 1s level the defect moves most, up or down. In, Ga and Zn count as bonded to O within 2.65, 2.35 and 2.5 Å, and to H within 2.45, 2.2 and 2.25, and H to O within 1.3.", "film's_making": "The film is modelled by 8 cubic, periodic and stoichiometric cells of 162 atoms, with no surface and no hydrogen of their own. A learned potential cooled each from a melt, at 30 K/ps from 1,900 to 700 K, at no pressure. Most compositions were cooled more slowly, but those like this one then tend to crystallise. r²SCAN relaxed the cells to zero pressure, though a cube keeps a shear stress of about 1 GPa, and aged them: it put a vacancy (neutral, and +2) or a proton at each O, or a hydride beside each metal atom, relaxed, undid that and relaxed again, and kept any form that was over 0.04 eV lower with no O–O or metal–metal bond. A wider search can still find lower ones. A sputtered or ALD film isn't made so, and its structure may differ.", "known_errors": "Against PySCF's r²SCAN with all electrons in 11 small molecules, the gradients at In, Ga and Zn were on average 10 to 12% too small with the usual potentials, and 2 to 4% with semicore ones, which free the next s and p shells. With either they were about 4% too small at O, and 3% too large at H. In four cells of amorphous InGaZnO₄, semicore potentials raised In's by 10%, Ga's by 9% and Zn's by 4%. No value here is corrected for that. In five defects' cells with the usual potentials, a cutoff of 600 eV or four k-points moved an element's in r²SCAN by under 1% on average. No larger cell was tried, and no second code has repeated a film.", "lab_check": "Against seven measured couplings of Zn, Ga and O in crystalline oxides and hydroxides, r²SCAN's median miss was 20%, which misses our bar of 15%, LAK's 20% and HSE06's 18%. r²SCAN's were 20 to 26% too small at three Ga, 43% at the one Zn, and up to 17% too large at three O. With semicore potentials, which we tried afterwards, its median miss was 18%. We found none at In or H, or in a film.", "series": "Quadrupole couplings: added H atoms in amorphous In–Ga–Zn oxide (In:Ga:Zn = 1:1:2)", "cell": {"name": "cell 1, site 132", "atoms_with_no_defect": "In18 Ga18 Zn36 O90", "side_Å": 12.81, "film's_density_g/cm³": 5.67}, "charge": "−1", "hydrogen_is": "a hydroxyl", "atoms_within_4_Å_of_the_defect_or_described_below,_by_their_numbers_in_this_cell,_xyz_in_Å": "H 162: 0.00 0.00 0.00; O 95: -0.80 0.33 -0.44; O 148: 1.32 1.78 0.84; Zn 64: -0.63 -0.42 -2.32; Zn 53: 0.84 0.55 2.30; Zn 69: -2.27 0.77 0.95; O 90: 1.46 -1.29 1.76; In 3: -0.29 2.74 -0.20; O 132: 1.03 0.56 -2.63; O 152: 2.67 -0.92 -0.89; Zn 60: -2.28 -2.06 -0.24; O 107: -0.63 -3.11 0.02; O 149: -2.55 -1.14 1.54; O 130: -1.51 2.40 1.47; O 99: -0.67 -0.09 3.22; In 14: 3.13 1.07 -0.20; O 102: -2.38 -1.46 -2.12; O 101: 0.83 -2.04 -2.80; Ga 22: 2.28 -0.80 -2.78; Zn 40: 0.70 -3.38 -1.40; Ga 35: -1.46 -1.72 3.00; In 2: 0.97 -3.30 1.55; O 113: 1.17 3.37 -1.60; O 74: -1.85 0.85 -3.35; O 86: -3.82 1.04 -0.49", "about_this_form": ["In r²SCAN this form's highest filled level lies over the conduction edge or within 0.3 eV of it, so in a larger cell the band may take its electrons.", "Its H is bonded as at charge +1, and metals nearby trap the two further electrons. Except in Ga-rich films with no In, such forms nearly always lie over their site's form at +1 in HSE06, even with the Fermi level at the conduction edge."], "nuclei": [{"nucleus": "²H of atom 162", "is": "a hydroxyl's H", "neighbours_(and_how_many_O_each_metal_has)": "nearest O at 0.970 and 2.37 Å; its O has Zn at 2.03 Å (5 O), Zn at 2.07 Å (4 O), In at 2.48 Å (6 O)", "C_Q_MHz": {"r²SCAN": 0.289, "LAK": 0.29, "HSE06": 0.291}, "η": {"r²SCAN": 0.05, "LAK": 0.05, "HSE06": 0.05}}, {"nucleus": "¹⁷O of atom 95", "is": "a hydroxyl's O", "neighbours_(and_how_many_O_each_metal_has)": "Zn at 2.03 Å (5 O), Zn at 2.07 Å (4 O), In at 2.48 Å (6 O); H at 0.970 Å", "from_the_defect_Å": 0.97, "in_the_perfect_film": "Zn at 1.96 Å (4 O), Zn at 2.01 Å (4 O), In at 2.23 Å (5 O), In at 2.30 Å (6 O)", "moved_from_there_Å": 0.31, "in_the_perfect_film_in_r²SCAN": {"C_Q_MHz": -1.89, "η": 0.72}, "C_Q_MHz": {"r²SCAN": -6.35, "LAK": -6.7, "HSE06": -6.33}, "η": {"r²SCAN": 0.37, "LAK": 0.32, "HSE06": 0.39}}, {"nucleus": "¹¹⁵In of atom 14", "is": "a metal with a share of the trapped electrons", "neighbours": "O at 2.16, 2.19 and 2.20 Å; nearest metal Zn at 2.75 Å", "from_the_defect_Å": 3.31, "in_the_perfect_film": "O at 2.05, 2.05, 2.06, 2.23 and 2.51 Å; nearest metal Zn at 3.10 Å", "moved_from_there_Å": 1.93, "s_electrons_gained_in_r²SCAN": 0.23, "in_the_perfect_film_in_r²SCAN": {"C_Q_MHz": -330, "η": 0.57}, "C_Q_MHz": {"r²SCAN": -221, "LAK": -237, "HSE06": -248}, "η": {"r²SCAN": 0.89, "LAK": 0.8, "HSE06": 0.82}}], "other_atoms_within_4_Å": {"columns": "the atom (and its neighbours), its distance from the defect in Å, C_Q in MHz in the perfect film in r²SCAN, the same here in r²SCAN, LAK and HSE06, and η here in r²SCAN", "rows": ["O 148 (In2Zn2) 2.37 -1.90 0.62 0.53 0.74 0.62", "Zn 64 (5 O, was 4 O) 2.44 22.1 -19.3 -19.8 -19.8 0.19", "Zn 53 (4 O) 2.51 31.5 30.2 31.0 30.6 0.79", "Zn 69 (4 O) 2.58 -13.3 -27.3 -27.6 -28.8 0.13", "O 90 (In2Zn, was In3) 2.62 4.24 5.23 4.91 5.46 0.64", "In 3 (6 O) 2.77 173 313 311 332 0.50", "O 132 (Ga2Zn) 2.88 4.39 4.49 4.16 4.71 0.58", "O 152 (InGa2) 2.96 5.83 5.37 5.09 5.54 0.28", "Zn 60 (4 O) 3.08 13.7 14.7 15.1 14.7 0.23", "O 107 (InZn3) 3.17 -2.57 -2.34 -2.18 -2.47 0.28", "O 149 (GaZn3) 3.19 3.71 3.96 3.81 4.03 0.86", "O 130 (InZn2, was InZn3) 3.20 -2.26 4.38 4.19 4.59 0.47", "O 99 (InGaZn) 3.29 4.86 4.97 4.63 5.20 0.27", "O 102 (InGaZn2) 3.51 2.39 2.71 2.63 2.82 0.47", "O 101 (InGaZn2, was InGaZn) 3.56 3.03 1.63 1.53 1.75 0.35", "Ga 22 (5 O) 3.69 -11.8 -11.3 -11.3 -11.7 0.84", "Zn 40 (4 O) 3.72 -15.4 -13.6 -13.8 -14.1 0.63", "Ga 35 (4 O) 3.75 -21.1 -17.5 -17.5 -18.1 0.41", "In 2 (6 O) 3.77 195 175 173 184 0.68", "O 113 (InGaZn) 3.91 5.40 5.50 5.17 5.79 0.18", "O 74 (InZn3) 3.92 -2.38 2.73 -2.65 2.78 0.94", "O 86 (InGaZn2) 3.98 1.59 1.48 1.40 1.62 0.19"]}, "run_times": ["r²SCAN ground state, with core levels and field gradients, in VASP, 2 runs (162 to 163 atoms): 581 to 597 s each on 16 vCPUs (AMD EPYC, Intel Xeon).", "LAK ground state, with core levels and field gradients, in VASP (163 atoms): 875 s on 16 vCPUs (AMD EPYC).", "HSE06 ground state, with core levels and field gradients, in VASP (163 atoms): 3,947 s on 16 vCPUs (AMD EPYC)."]}